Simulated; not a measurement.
{"formula": "MnIrSb6", "space_group": "C2/m", "property": "relaxed structure and formation energy", "method": {"name": "r²SCAN+rVV10", "program": "dft"}, "notes": ["A learned potential took the relaxation's first steps, and DFT finished it. No distortion of lower symmetry was looked for, except any that an order of spins or orbitals brings, so the crystal may be unstable against one.", "The values with spin–orbit coupling rest on a further run, with no atom moved and the spins started along c. All the others leave it out.", "The hull is built from a list of measured and predicted phases of these elements, in the same method. Most of those were relaxed by a learned potential and then loosely by DFT, which in a few left the potential's cell as it was.", "In our tests the cohesive energies of 22 transition metals missed by 0.4 eV per atom on average, and a compound carries its elements' errors in proportion.", "The states at the Fermi level are averaged over about 0.1 eV.", "A label such as Sb1 counts that element's sites, in the structure's order.", "Our list of phases has no other structure of this formula, so none was compared.", "r²SCAN+rVV10 can give a metal moments that are too large, or that the real one lacks, and can choose the wrong order."], "values": {"formation_energy_eV_per_atom": -0.203, "energy_above_hull_meV_per_atom": 50, "cohesive_energy_eV_per_atom": 3.68, "band_gap_eV": 0.0, "states_at_fermi_level_per_eV_per_atom": 0.33, "unenhanced_sommerfeld_coefficient_mJ_per_K2_per_mol_of_atoms": 0.77, "density_g_per_cm3": 7.91, "volume_Å3_per_atom": 25.67, "magnetic_order": "antiferromagnetic", "kind_of_order_is_decided_in_this_method": true, "net_moment_μB_per_formula_unit": 0.0, "formation_energy_with_spin_orbit_eV_per_atom": -0.197, "band_gap_with_spin_orbit_eV": 0.0, "states_at_fermi_level_with_spin_orbit_per_eV_per_atom": 0.34, "dimensions_of_bonding": 3, "is_polar": false, "nearest_neighbours_Å": {"Ir–Sb": 2.63, "Mn–Sb": 2.67}, "neighbours": {"Mn": "6 Sb at 2.67 Å [octahedron, angles 83 to 97°]", "Ir": "6 Sb (4 at 2.63 and 2 at 2.64 Å) [octahedron, angles 85 to 95°]", "Sb1": "2 Mn at 2.67 Å and 2 Sb at 2.87 and 2.98 Å", "Sb2": "2 Ir at 2.63 Å and 2 Sb at 2.87 and 2.98 Å", "Sb3": "1 Ir at 2.63 Å, 1 Mn at 2.67 Å and 2 Sb at 2.87 and 2.99 Å", "Sb4": "1 Ir at 2.64 Å, 1 Mn at 2.67 Å and 2 Sb at 2.88 and 2.98 Å"}, "lowest_mixture_of_other_formulas": [{"formula": "IrSb3", "space_group": "Im-3", "share_of_atoms": 0.5, "formation_energy_eV_per_atom": -0.386, "structure_is_from": "the Materials Project"}, {"formula": "MnSb", "space_group": "P6_3/mmc", "share_of_atoms": 0.25, "formation_energy_eV_per_atom": -0.24, "structure_is_from": "the Materials Project"}, {"formula": "Sb", "share_of_atoms": 0.25}], "energy_above_that_mixture_meV_per_atom": 50}, "structure": {"cell": {"a": 13.185, "b": 9.346, "c": 9.382, "beta": 134.73}, "sites": [["Mn", "4e", 0.25, 0.25, 0], ["Ir", "4f", 0.25, 0.25, 0.5], ["Sb", "4i", 0.154, 0, 0.8076], ["Sb", "4i", 0.1639, 0, 0.512], ["Sb", "8j", -0.001, 0.3464, 0.6583], ["Sb", "8j", 0.1535, 0.1597, 0.1563]], "relaxed_in": "r²SCAN+rVV10", "before_relaxation": {"source": "a calculated one from the Alexandria database", "space_group": "C2/m", "cell": {"a": 13.246, "b": 9.379, "c": 9.372, "beta": 134.89}, "sites": [["Mn", "4e", 0.25, 0.25, 0], ["Ir", "4f", 0.25, 0.25, 0.5], ["Sb", "4i", 0.1612, 0, 0.819], ["Sb", "4i", 0.1616, 0, 0.5087], ["Sb", "8j", 0.0017, 0.3449, 0.6633], ["Sb", "8j", 0.1554, 0.162, 0.1532]]}}, "notes_on_the_results": {"notes": ["The formation energy is relative to antiferromagnetic δ-Mn (lower in r²SCAN+rVV10 than its usual form), fcc Ir and rhombohedral Sb."], "on_the_method": {"known_error": "On compounds with a large volume per atom in our tests, it missed measured formation enthalpies by 0.06 eV per atom and volumes by 1.7% on average. Its competing phases and elements may have used any of our builds. Put on one zero, their energies agreed within 0.13 meV per atom in nine of ten, but about one magnetic run in fifty ended in another state."}}, "run_times": {"relaxation_and_ground_state": ["The learned potential PET-OMat, first guess at the structure, which DFT may not use (16 atoms): 8 s on 4 vCPUs (Intel Xeon).", "r²SCAN+rVV10 single point, 16 runs (spin-polarised): from 9 s (16 atoms, 3×3×3 k-mesh) to 1.8 min (32 atoms, 72 k-points, light settings) on 16 vCPUs, summing to 10 min.", "r²SCAN+rVV10 relaxation, 2 runs (16 atoms, 105 k-points, spin-polarised): 44 s (7 steps) and 53 s (5 steps) on 16 vCPUs (AMD EPYC).", "r²SCAN+rVV10 single point with band energies (16 atoms, 6×6×6 k-mesh, bands at 299 k-points, spin-polarised): 99 s on 16 vCPUs (AMD EPYC).", "r²SCAN+rVV10 single point with density of states (16 atoms, 45 k-points, 360-point k-mesh for the density of states, spin-polarised): 2.4 min on 16 vCPUs (Intel Xeon).", "r²SCAN+rVV10+SOC single point with density of states (16 atoms, 45 k-points, 360-point k-mesh for the density of states): 2.0 min on 16 vCPUs (Intel Xeon).", "Together these used 4.7 vCPU-hours."]}}